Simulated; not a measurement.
{"formula": "LiMg4Fe2H13", "space_group": "P6_3/mmc", "property": "band gap", "method": {"name": "HSE06, without phonons or spin–orbit coupling, but for the values that name the coupling", "program": "dft", "known_error": "In our tests on eight compounds of Cr, Fe, Co or Ni without moments, HSE06's gap was always wider than the measured one, by 0.5 to 2.3 eV, about as much as it lay above plain r²SCAN's."}, "notes": ["If this gap lies between the filled and the empty d levels of Fe, HSE06 may overstate it, since in pyrite it sets such levels over 1 eV farther apart than GW does (Zhang and Jiang, 2021, Front. Chem. 9, 747972)."], "structure": {"cell": {"a": 4.495, "c": 17.823}, "sites": [["Li", "2c", "1/3", "2/3", 0.25], ["Mg", "4e", 0, 0, 0.1471], ["Mg", "4f", "1/3", "2/3", 0.5525], ["Fe", "4f", "1/3", "2/3", 0.1032], ["H", "2b", 0, 0, 0.25], ["H", "12k", 0.1716, 0.3432, 0.0527], ["H", "12k", 0.4933, 0.9866, 0.1556]], "relaxed_in": "r²SCAN", "starting_structure": "a guess, made by putting other elements into another crystal's structure, and relaxing or resizing it with learned potentials"}, "values": {"band_gap_eV": 4.27, "gap_type": "direct", "valence_top_at": "M", "conduction_bottom_at": "M", "least_direct_gap_eV": 4.27, "band_gap_with_spin_orbit_eV": 4.26}, "ground_state": {"method": "r²SCAN", "program": "dft", "energy_above_hull_meV_per_atom": 4, "band_gap_eV": 2.51, "magnetic_order": "none"}, "notes_on_the_results": {"notes": ["The gap with spin–orbit coupling is HSE06's, less the 0.01 eV that the coupling takes from the gap in r²SCAN on this structure."]}, "run_times": {"this_property": ["HSE06 single point with band energies (40 atoms, 50 k-points, bands at 4 k-points): 30 s on 16 vCPUs (AMD EPYC).", "r²SCAN+SOC single point with band energies (40 atoms, 50 k-points, with a search for the band edges over many further k-points): 12 s on 16 vCPUs (AMD EPYC).", "Together these used 11 vCPU-minutes.", "Of these, the runs added for a study of the band edges with spin–orbit coupling (methods run: r²SCAN+SOC) used 3.2 vCPU-minutes.", "A calculation may also rest on runs that weren't added for it."]}}